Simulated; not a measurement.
{"formula": "La2PdPt4Si3", "space_group": "P-4m2", "property": "relaxed structure and formation energy", "method": {"name": "r²SCAN", "program": "our DFT code", "known_error": "On alloys and other crystals with few anions or none in our tests, it missed measured formation enthalpies by 0.05 eV per atom and volumes by 1.5% on average. Its competing phases and elements may have used any of our builds. Put on one zero, their energies agreed within 0.13 meV per atom in nine of ten, but about one magnetic run in fifty ended in another state."}, "notes": ["A learned potential took the relaxation's first steps, and DFT finished it. No distortion of lower symmetry was looked for, except any that an order of spins or orbitals brings, so the crystal may be unstable against one.", "The values with spin–orbit coupling rest on a further run, with no atom moved. All the others leave it out. In our tests on six compounds, our DFT code and VASP differed by 0.01 eV per atom on average in the coupling's effect on the formation energy.", "The hull is built from a list of measured and predicted phases of these elements, in the same method. Most of those were relaxed by a learned potential and then loosely by DFT, which in a few left the potential's cell as it was.", "In our tests the cohesive energies of 22 transition metals missed by 0.4 eV per atom on average, and a compound carries its elements' errors in proportion.", "The states at the Fermi level are averaged over about 0.1 eV.", "A label such as Pt1 counts that element's sites, in the structure's order.", "The formation energy is relative to double hcp La, fcc Pd (ferromagnetic in r²SCAN, unlike the real metal; the moments lower that metal by about 10 meV per Pd atom), fcc Pt and diamond Si.", "Our list of phases has no other structure of this formula, so none was compared."], "values": {"formation_energy_eV_per_atom": -1.065, "energy_above_hull_meV_per_atom": 80, "cohesive_energy_eV_per_atom": 5.93, "band_gap_eV": 0.0, "states_at_fermi_level_per_eV_per_atom": 0.56, "unenhanced_sommerfeld_coefficient_mJ_per_K2_per_mol_of_atoms": 1.33, "density_g_per_cm3": 11.07, "volume_Å3_per_atom": 18.73, "magnetic_order": "none", "formation_energy_with_spin_orbit_eV_per_atom": -1.049, "band_gap_with_spin_orbit_eV": 0.0, "states_at_fermi_level_with_spin_orbit_per_eV_per_atom": 0.59, "dimensions_of_bonding": 3, "is_polar": false, "nearest_neighbours_Å": {"Pt–Si": 2.35, "Pd–Pt": 2.62, "La–Pt": 3.17}, "neighbours": {"La": "8 Pt (4 at 3.17 and 4 at 3.41 Å), 2 Pd at 3.27 Å and 6 Si (2 at 3.27 and 4 at 3.33 Å) [1 more Si at 3.91 Å]", "Pd": "4 Pt at 2.62 Å, 4 Si at 3.02 Å and 4 La at 3.27 Å [distorted cuboctahedron]", "Pt1 and Pt2": "4 Si at 2.48 Å, 4 Pt at 3.02 Å and 4 La at 3.41 Å", "Pt3": "3 Si (1 at 2.35 and 2 at 2.62 Å), 2 Pd at 2.62 Å and 4 La at 3.17 Å", "Si1": "4 Pt at 2.62 Å, 4 Pd at 3.02 Å and 4 La at 3.27 Å [distorted cuboctahedron]", "Si2": "5 Pt (1 at 2.35 and 4 at 2.48 Å) and 4 La at 3.33 Å [1 more La at 3.91 Å]"}, "shortest_distances_of_other_pairs_Å": {"Si–Si": 3.93}, "lowest_mixture_of_other_formulas": [{"formula": "La2PdPt3Si4", "space_group": "P-4m2", "share_of_atoms": 0.5, "formation_energy_eV_per_atom": -1.155, "structure_is_from": "Alexandria"}, {"formula": "LaPt3Si", "space_group": "P4mm", "share_of_atoms": 0.375, "formation_energy_eV_per_atom": -1.175, "structure_is_from": "the Materials Project"}, {"formula": "LaPd2PtSi", "space_group": "I4mm", "share_of_atoms": 0.125, "formation_energy_eV_per_atom": -1.015, "structure_is_by_analogy": true}], "energy_above_that_mixture_meV_per_atom": 80}, "structure": {"cell": {"a": 4.272, "c": 10.264}, "sites": [["La", "2g", 0, 0.5, 0.2414], ["Pd", "1a", 0, 0, 0], ["Pt", "1c", 0.5, 0.5, 0.5], ["Pt", "1d", 0, 0, 0.5], ["Pt", "2g", 0, 0.5, 0.8519], ["Si", "1b", 0.5, 0.5, 0], ["Si", "2g", 0, 0.5, 0.6227]], "relaxed_in": "r²SCAN", "before_relaxation": {"source": "a calculated one from the Alexandria database", "space_group": "P-4m2", "cell": {"a": 4.281, "c": 10.355}, "sites": [["La", "2g", 0, 0.5, 0.2417], ["Pd", "1a", 0, 0, 0], ["Pt", "1c", 0.5, 0.5, 0.5], ["Pt", "1d", 0, 0, 0.5], ["Pt", "2g", 0, 0.5, 0.8498], ["Si", "1b", 0.5, 0.5, 0], ["Si", "2g", 0, 0.5, 0.6217]]}}, "notes_on_the_results": {"notes": ["No lower state came from starting with parallel spins."]}, "run_times": {"relaxation_and_ground_state": ["The learned potential PET-MAD, first guess at the structure, which DFT may not use (10 atoms): 13 s on 4 vCPUs (AMD EPYC).", "Our DFT code, r²SCAN single point, 5 runs (10 atoms): from 11 s (64 k-points, spin-polarised) to 16 s (486 k-points) on 4 vCPUs, summing to 67 s.", "Our DFT code, r²SCAN relaxation (10 atoms, 196 k-points, 6 steps): 45 s on 4 vCPUs (Intel Xeon).", "Our DFT code, r²SCAN relaxation (10 atoms, 486 k-points, 5 steps): 22 s on 16 vCPUs (Intel Xeon).", "Our DFT code, r²SCAN single point with band energies (10 atoms, 256 k-points, bands at 126 k-points): 12 s on 16 vCPUs (AMD EPYC).", "Our DFT code, r²SCAN single point with density of states (10 atoms, 147 k-points, 1,176-point k-mesh for the density of states): 16 s on 4 vCPUs (AMD EPYC).", "Our DFT code, r²SCAN+SOC single point with density of states (10 atoms, 147 k-points, 1,176-point k-mesh for the density of states): 54 s on 16 vCPUs (Intel Xeon).", "Together these used 33 vCPU-minutes."]}}